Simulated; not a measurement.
{"formula": "Fe2(SeO3)3", "space_group": "P6_3/m", "property": "surface energy and band edges", "of": {"face": "(1 0 -1 1)", "termination": "O, with Se at 0.34 Å beneath it as cut"}, "method": {"name": "r²SCAN+U (U = 2.5 eV on Fe) on a slab, with HSE06 for the band edges that are marked so", "program": "dft", "known_error": "Magnets with a gap are untested, and on ten faces of other crystals ionisation energies were on average 0.8 eV too low in r²SCAN and 0.4 eV off in HSE06, and up to 1.7 and 1.1 too low. No slab in those tests had a U."}, "notes": ["The slab was started in the crystal's magnetic order, and no other was tried at the face.", "The band edges are the crystal's own, and leave out the face's states in the gap.", "The moments are sizes, for each element's outermost atoms, however deep those lie. Each is within a sphere whose radius is about 0.4 of its atom's shortest bond, so a change in that bond at the face changes the value by that alone.", "The cut isn't flat, but goes round some atoms.", "The cut breaks 7.5 Fe–O (2.12 Å) bonds per nm², for the two new faces together.", "With a U, the d or f electrons at a face may have several states, and no other was sought.", "The slab is bare and stoichiometric. A learned potential (PET-OMat) chose its cut and starting positions, from which r²SCAN+U relaxed it, with its middle held. A reconstruction may have been missed.", "The remaining notes are on the crystal's structure and ground state.", "In our tests on oxides, the gap in r²SCAN with a U missed measured ones by 0.5 eV on average, and was about as often too wide as too narrow.", "r²SCAN+U can choose the wrong magnetic order, or give one to a crystal that really has none."], "structure": {"cell": {"a": 7.942, "c": 7.371}, "sites": [["Fe", "4f", "1/3", "2/3", 0.0467], ["Se", "6h", 0.3056, 0.0331, 0.25], ["O", "6h", 0.1203, 0.5221, 0.25], ["O", "12i", 0.1781, 0.7599, 0.5706]], "relaxed_in": "r²SCAN+U (U = 2.5 eV on Fe)", "starting_structure": "a measured one from the Crystallography Open Database", "slab": {"atoms": 112, "thickness_A": 20.1, "surface_cell": {"a": 7.94, "b": 10.84, "gamma": 68.5}}}, "values": {"surface_energy_J_per_m2": 0.3, "ionisation_energy_eV": 7.08, "electron_affinity_eV": 4.37, "ionisation_energy_hse06_eV": 7.74, "electron_affinity_hse06_eV": 4.08, "gap_at_face_eV": 2.61, "filled_surface_states_above_valence_top_eV": 0.1, "tensile_surface_stress_averaged_over_directions_N_per_m": 0.5, "outer_atoms_move_out_from_slab_middle_A": {"O": 0.04}, "moment_within_spheres_of_topmost_atoms_μB": {"Fe": 3.79}, "their_moment_within_spheres_in_the_crystal_μB": {"Fe": 3.95}}, "ground_state": {"method": "r²SCAN+U", "program": "dft", "energy_above_hull_meV_per_atom": 0, "magnetic_order": "antiferromagnetic"}, "run_times": {"this_property": ["The learned potential PET-OMat, first guess at the structure, which DFT may not use (28 atoms): 9 s on 4 vCPUs (AMD EPYC).", "The learned potential PET-OMat, screening and relaxations of candidate slabs, 5 runs: from 10 s (at most 96 atoms) to 12 min (at most 200 atoms, 10 faces) on 16 vCPUs, summing to 26 min.", "r²SCAN+U relaxation in a fixed cell, 6 runs (spin-polarised, cell with vacuum): from 81 s (56 atoms, 9 k-points, 7 steps) to 3.6 min (168 atoms, 4 k-points, 6 steps) on 16 vCPUs, summing to 15 min.", "r²SCAN+U single point, 12 runs (spin-polarised): from 16 s (56 atoms, 4 k-points, cell with vacuum) to 3.3 min (168 atoms, 4 k-points, cell with vacuum) on 16 vCPUs, summing to 11 min.", "r²SCAN+U single point with band energies, 4 runs (spin-polarised): from 8 s (28 atoms, 3×3×3 k-mesh, bands at 1 k-point) to 4.8 min (168 atoms, 4 k-points, bands at 14 k-points, cell with vacuum) on 16 vCPUs, summing to 10 min.", "HSE06 single point with band energies (28 atoms, 3×3×3 k-mesh, bands at 4 k-points, spin-polarised): 1.8 min on 16 vCPUs (AMD EPYC).", "HSE06 single point, 3 runs (spin-polarised, cell with vacuum): from 1.8 min (56 atoms, 4 k-points) to 8.9 min (84 atoms, 4 k-points) on 16 vCPUs, summing to 16 min.", "Together these used 22 vCPU-hours.", "These runs were for 3 cuts of its faces together."]}}